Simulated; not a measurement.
{"formula": "Cu2CdGeS4", "space_group": "Pmn2_1", "property": "point defect", "of": {"defect": "Cr on Cu's site"}, "method": {"name": "HSE06 supercell at one k-point, with the atoms held where r²SCAN left them after a search in PBEsol, and corrected for its size", "program": "VASP 6.6.1, with our DFT code for the band gap and the permittivities, and pydefect 0.10.1 for the correction", "known_error": "Twelve levels of V to Ni in five semiconductors, none an oxide or halide, lay 0.2 eV too near the valence band on average and up to 0.75."}, "notes": ["Charges from +3 to −3 were calculated, in a supercell of 64 atoms whose images lie 11.9 Å apart. There, at one mean-value k-point, away from Γ, VASP relaxed 39 defect structures with PBEsol, and then, with r²SCAN, the best at each charge that the defect held. A relaxation stops, often at its first step in the second functional, once it is predicted to gain under 4 meV more in the first or 8 meV in the second, and that gain is counted. One that runs out of steps may have up to 50 meV left. The size correction (after Kumagai and Oba) uses a static permittivity of 9.8 to 10.7 by axis.", "Where Cr has a partly filled d or f shell, its levels are less sure, since its structures and spins are r²SCAN's, and a hybrid too can misplace such a shell.", "Only the nearest neighbours are listed, so longer bonds may be left out.", "The remaining notes are on the crystal's structure and ground state.", "r²SCAN puts Cu's and Ag's filled d levels too high, so such a compound's gap is typically 0.6 to 1.1 eV too narrow, and can close."], "values": {"host_band_gap_eV": 1.67, "stable_charges": [1, 0], "transition_levels": [{"charges": "+1/0", "above_valence_band_eV": 0.85, "below_conduction_band_eV": 0.83}]}, "structure": {"cell": {"a": 7.698, "b": 6.536, "c": 6.293}, "sites": [["Cu", "4b", 0.2494, 0.172, 0], ["Cd", "2a", 0, 0.3423, 0.498], ["Ge", "2a", 0, 0.6776, 0.9958], ["S", "2a", 0, 0.3451, 0.9027], ["S", "2a", 0, 0.7047, 0.3523], ["S", "4b", 0.2304, 0.8449, 0.863]], "relaxed_in": "r²SCAN", "starting_structure": "a measured one from the Crystallography Open Database"}, "ground_state": {"method": "r²SCAN", "program": "our DFT code", "energy_above_hull_meV_per_atom": 0, "magnetic_order": "none"}, "notes_on_the_results": {"notes": ["VASP then ran HSE06 on three of the defect's structures and on the perfect cell, with the atoms held. Those are the states that were stable in r²SCAN or might become so, and the hybrid hasn't tested any other charge. The valence-band top is the perfect cell's highest level, moved by r²SCAN's step from its k-point to the true top, and the gap of 1.7 eV is HSE06's by our DFT code.", "As the Fermi level rises through the gap, the defect's charge goes from +1 to 0. (+1/0) lies 0.85 eV above the valence-band top and 0.83 eV below the conduction-band bottom. No negative state was found to be stable in the gap.", "Counting from the valence-band top, the study from r²SCAN's energies, in the same gap, has (+1/0) at 0.92 eV.", "At a charge of +1, with four unpaired electrons and 94% of the atoms' spin on one Cr, it has 4 S at 2.37 to 2.40 Å, where Cu had 4 S at 2.30 Å. At a charge of 0, with five unpaired electrons and 92% of the atoms' spin on one Cr, it has 4 S at 2.39 to 2.43 Å, where Cu had 4 S at 2.30 Å."]}, "run_times": {"this_property": ["Our DFT code, r²SCAN single point (16 atoms, 36 k-points): 9 s on 4 vCPUs (AMD EPYC).", "Our DFT code, HSE06 single point (16 atoms, 54 k-points): 75 s on 16 vCPUs (AMD EPYC).", "Our DFT code, r²SCAN single point with band energies (16 atoms, 64 k-points, bands at 4 k-points): 14 s on 4 vCPUs (AMD EPYC).", "Our DFT code, r²SCAN DFPT Γ-point phonons, permittivity and Born charges with their ground state (16 atoms, 72 k-points, 504-point k-mesh for the density and further k-points of its own for the field's response): 3.0 min on 16 vCPUs (AMD EPYC).", "pydefect, finite-size charge corrections, 45 runs: 2 to 3 s each on 4 vCPUs, summing to 96 s.", "Its runs, timed or not, include those on the perfect crystal, and the semilocal search for the defect's structures."]}}